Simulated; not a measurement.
{"material": "amorphous B₆₉N₃₁ at 2.935 g/cm³", "family": "covalent amorphous films", "design": {"base": "B", "second": "N", "second_percent": 31, "third": null, "third_percent": 0, "fourth": null, "fourth_percent": 0, "packing": 94}, "nominal_atomic_percent": {"B": 69.0, "N": 31.0}, "method": "Learned potentials (NEPs) cooled 6 melts of about 100 atoms (starting temperature 4000 to 4600 K) at 8.8 to 40 K/ps, at the design's density. Of several coolings of each, the amorphous one of lowest energy was annealed by the learned potential PET-MAD. The amorphous ones were 6 from NEP89. r²SCAN+rVV10 then relaxed each glass's atoms at 0 K. Springs hindered gas molecules from forming while it was hot, and where there is Si they also hinder any O from bonding to C or H. The density is an input. So fast a quench leaves far more dangling bonds than a real film has, and the composition may really crystallise or unmix. VASP then calculated the cells in r²SCAN+rVV10 at one k-point, without spin. A cell counts as relaxed if no force is over 0.15 eV/Å. A learned potential proposes how the ions follow a strain or a field, and directions in which it slides are pinned. That can leave one cell's modulus a fifth too high. The moduli are Voigt's averages, an upper bound. Neighbours are counted within 0.4 Å of the sum of their covalent radii but not across four-membered rings, and their means are over the atoms other than hydrogen. The mean bond length averages each kind of bond's median, and leaves out bonds to hydrogen. The formation energy is from the elements' crystals and molecules, whose runs had their own cutoff and k-meshes, with no correction. The electrons' responses are plain r²SCAN's. The spectrum is of independent electrons on a finer mesh, with the empty bands raised by HSE06's shift. The index is at 633 nm, from ε∞ in a finite field, with that spectrum's dispersion. A defect's absorption can pull a cell's index below √ε∞.", "check_against_measurements": {"summary": "Against measurements on deposited films, at their measured densities, this method's mean error, and its root-mean-square error in a change, were: Young's modulus 15% high and 31% (9 cases, and 4 with no value); index 31% high and 76% (10 cases, and 7 with no value); dielectric constant κ 4% low and 23% (13 cases, and 1 with no value). Over amorphous materials of all sorts, they were 1% high and 2% for 50 bond lengths, and 1% high and 13% for 53 coordination numbers. The index did no better than predicting no change. No formation energy or thermal conductivity was compared.", "properties": {"Young's modulus": {"bar": "missed, with an error in a change of 31%, against a bar of 22% and 143% for predicting no change", "least_change_taken_as_resolved": "37%"}, "dielectric constant κ": {"bar": "missed, with an error in a change of 23%, against a bar of 15% and 40% for predicting no change", "least_change_taken_as_resolved": "27%"}, "mean bond length": {"bar": "missed, with an error in a change of 2.7% among films, against a bar of 2% and 22% for predicting no change", "least_change_taken_as_resolved": "4%"}, "mean coordination number": {"bar": "missed, with an error in a change of 13% (15% among films), against a bar of 10% and 69% for predicting no change", "least_change_taken_as_resolved": "17%"}}, "failed": {"refractive index": "an error in a change of 76%, against a bar of 3.5% and 18% for predicting no change"}}, "density_g_per_cm3": {"mean": 2.935, "standard_error": 0.0, "cells": 6}, "youngs_modulus_gpa": {"mean": 525.358, "standard_error": 8.326, "cells": 4}, "refractive_index": {"mean": 2.971, "standard_error": 0.095, "cells": 2}, "mean_coordination": {"mean": 4.517, "standard_error": 0.03, "cells": 6}, "mean_bond_length_angstrom": {"mean": 1.655, "standard_error": 0.006, "cells": 6}, "formation_energy_ev_per_atom": {"mean": -0.43, "standard_error": 0.021, "cells": 6}, "pressure_gpa": {"mean": 5.479, "standard_error": 2.337, "cells": 6}, "reuss_lower_bound_on_youngs_modulus_gpa": 513.836, "neighbours": {"B": {"B": {"number": 3.043, "median_distance_angstrom": 1.774}, "N": {"number": 1.751, "median_distance_angstrom": 1.551}}, "N": {"B": {"number": 3.898, "median_distance_angstrom": 1.551}}}, "notes_on_the_results": {"remarks": ["Cell 1 gave no response to a field. Its ε∞ was very uneven or far too large, as a level in the gap can make it, and is left out.", "Cell 2 gave no ions' response. The learned potential, which proposes the ions' moves, kept sliding into other minima.", "Cell 2 gave no elastic constants. The learned potential, which proposes the ions' moves, kept sliding into other minima.", "Cell 3 gave no elastic constants. The learned potential, which proposes the ions' moves, kept sliding into other minima.", "Cell 3 gave no response to a field. Its ε∞ was very uneven or far too large, as a level in the gap can make it, and is left out.", "HSE06's highest filled and lowest empty levels at Γ, which may be a defect's, lie 1.36, 2.15, 1.22, 0.99 eV apart in the cells. It puts the six levels on each side of the gap 0.66 eV further apart, on average, than r²SCAN does.", "The cells' own indices are 3.064, 2.875.", "These cells' mean spectrum absorbs at the index's wavelength (α is about 60,000 cm⁻¹), so that figure is the real part."]}, "run_times": ["melt and quenches on learned NEPs in LAMMPS, and an anneal on PET-MAD-S 1.6, 6 runs (100 atoms): 5,361 to 5,892 s each on 4 vCPUs (AMD EPYC).", "r²SCAN+rVV10 relaxation in VASP, 6 runs (100 atoms): 225 to 1,253 s each on 16 vCPUs (AMD EPYC, Intel Xeon).", "r²SCAN response to a field in VASP, 4 runs (100 atoms): 330 to 543 s each on 16 vCPUs (Intel Xeon).", "r²SCAN+rVV10 force constants in VASP, 2 runs (100 atoms): 415 to 491 s each on 16 vCPUs (AMD EPYC, Intel Xeon).", "r²SCAN+rVV10 elastic constants in VASP, 4 runs (100 atoms): 403 to 1,048 s each on 16 vCPUs (Intel Xeon).", "HSE06 levels in VASP, 4 runs (100 atoms): 42 to 52 s each on 16 vCPUs (AMD EPYC, Intel Xeon).", "r²SCAN optical spectrum in VASP, 4 runs (100 atoms): 182 to 259 s each on 16 vCPUs (AMD EPYC).", "r²SCAN+rVV10 force constants in VASP, with no result, 2 runs: 308 to 407 s each on 16 vCPUs (AMD EPYC).", "r²SCAN+rVV10 elastic constants in VASP, with no result, 2 runs: 223 to 231 s each on 16 vCPUs (Intel Xeon)."]}